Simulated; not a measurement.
{"series": "Guests at the coincidence interface of Cu(111) with Ta-terminated trigonal Ta2N(0001)", "what_changes": "the guest", "about": "These values are gathered from the members' own records, and the series may have further members that aren't given here. A pair of members is compared in the methods that have both. The methods disagree on it if two put it in opposite orders, each by more than any stated margin, and it's otherwise too close to tell if one is within that margin. Signs are counted likewise. A percentage is null where the mean size is within the margin. Agreement between methods doesn't show that they're right.", "quantities": [{"quantity": "segregation energy, in eV: the guest's lowest form at the interface less its lowest in the bulk, so negative where it's bound", "methods_and_checks": [{"for": ["H", "B", "C", "N", "O", "F", "Mg", "Al", "Si", "P", "S", "Cl", "Ar", "Ti", "Ni", "Zn", "Ga", "Ge", "Y", "Zr", "Ru", "Pd", "Ag", "In", "Sn", "Sb", "Hf", "Ta", "W", "Pt", "Au"], "about": "r²SCAN relaxations, from a learned potential's search, with the other methods as single points on those structures, scaled to their own lattices. They're at 0 K, with one guest in a small periodic cell. In our tests on 6 cases at interfaces, twice the area moved the lowest segregation energy by 0.04 eV on average (8% of the mean size, and at most 0.11 eV), and the change in the work of separation by 0.07 eV on average (8% of the mean size, and at most 0.18 eV). Harder searches on other potentials found a form over 0.05 eV lower, in the bulk or at the interface, in none of 20 random cases, and on the faces in 4 of 20. None of those tests had a compound wire or SiO2. Too few measurements could be compared to pass or fail our segregation energies at interfaces. Against the only one, a loosely measured enthalpy at Al's interface with Al₂O₃, r²SCAN bound the guest too weakly, by 57% of the measured size."}, {"for": ["Mn", "Co"], "about": "r²SCAN relaxations, from a learned potential's search, with the other methods as single points on those structures, scaled to their own lattices. They're at 0 K, with one guest in a small periodic cell. In our tests on 6 cases at interfaces, twice the area moved the lowest segregation energy by 0.04 eV on average (8% of the mean size, and at most 0.11 eV), and the change in the work of separation by 0.07 eV on average (8% of the mean size, and at most 0.18 eV). Harder searches on other potentials found a form over 0.05 eV lower, in the bulk or at the interface, in none of 20 random cases, and on the faces in 4 of 20. None of those tests had a compound wire or SiO2. Too few measurements could be compared to pass or fail our segregation energies at interfaces. Against the only one, a loosely measured enthalpy at Al's interface with Al₂O₃, r²SCAN bound the guest too weakly, by 57% of the measured size."}], "members": [{"member": "H", "r²SCAN": -0.5, "PBEsol": -0.44, "RPBE": -0.5}, {"member": "B", "r²SCAN": -1.56, "PBEsol": -1.51, "RPBE": -1.12}, {"member": "C", "r²SCAN": -2.02, "PBEsol": -1.9, "RPBE": -1.94}, {"member": "N", "r²SCAN": -2.63, "PBEsol": -2.56, "RPBE": -2.47}, {"member": "O", "r²SCAN": -2.54, "PBEsol": -2.49, "RPBE": -2.52}, {"member": "F", "r²SCAN": -1.18, "PBEsol": -1.14}, {"member": "Mg", "PBEsol": -0.14, "RPBE": -0.18}, {"member": "Al", "r²SCAN": -0.11, "RPBE": -0.11}, {"member": "Si", "r²SCAN": -0.45, "PBEsol": -0.4, "RPBE": -0.5}, {"member": "P", "r²SCAN": -0.91, "PBEsol": -0.87, "RPBE": -0.87}, {"member": "S", "r²SCAN": -0.87, "PBEsol": -0.81, "RPBE": -0.86}, {"member": "Cl", "RPBE": -0.3}, {"member": "Ar", "PBEsol": -0.35}, {"member": "Ti", "r²SCAN": -0.4, "PBEsol": -0.31}, {"member": "Mn"}, {"member": "Co", "r²SCAN": -0.28, "RPBE": -0.35}, {"member": "Ni", "r²SCAN": -0.26, "PBEsol": -0.22, "RPBE": -0.23}, {"member": "Zn", "r²SCAN": -0.05, "PBEsol": -0.05}, {"member": "Ga", "r²SCAN": -0.16, "RPBE": -0.14}, {"member": "Ge", "r²SCAN": -0.33, "PBEsol": -0.28, "RPBE": -0.27}, {"member": "Y", "r²SCAN": -0.29, "PBEsol": -0.31, "RPBE": -0.48}, {"member": "Zr", "PBEsol": -0.33}, {"member": "Ru"}, {"member": "Pd", "RPBE": -0.12}, {"member": "Ag", "r²SCAN": -0.14, "PBEsol": -0.16}, {"member": "In", "r²SCAN": -0.24, "PBEsol": -0.25}, {"member": "Sn", "r²SCAN": -0.26, "PBEsol": -0.27}, {"member": "Sb", "r²SCAN": -0.28, "PBEsol": -0.29, "RPBE": -0.37}, {"member": "Hf", "r²SCAN": -0.3, "PBEsol": -0.29, "RPBE": -0.37}, {"member": "Ta", "r²SCAN": -0.71, "PBEsol": -0.6, "RPBE": -0.76}, {"member": "W", "r²SCAN": -1.13, "PBEsol": -0.98, "RPBE": -1.12}, {"member": "Pt", "r²SCAN": -0.33, "PBEsol": -0.35, "RPBE": -0.35}, {"member": "Au", "r²SCAN": -0.15, "PBEsol": -0.17, "RPBE": -0.22}]}, {"quantity": "change in the ideal work of separation, in eV for each guest, when the interface is parted into two free faces, with the guest on the face of the wire", "methods_and_checks": [{"for": ["H", "B", "C", "N", "O", "F", "Mg", "Al", "Si", "P", "S", "Cl", "Ar", "Ti", "Ni", "Zn", "Ga", "Ge", "Y", "Zr", "Ru", "Pd", "Ag", "In", "Sn", "Sb", "Hf", "Ta", "W", "Pt", "Au"], "about": "r²SCAN relaxations, from a learned potential's search, with the other methods as single points on those structures, scaled to their own lattices. They're at 0 K, with one guest in a small periodic cell. In our tests on 6 cases at interfaces, twice the area moved the lowest segregation energy by 0.04 eV on average (8% of the mean size, and at most 0.11 eV), and the change in the work of separation by 0.07 eV on average (8% of the mean size, and at most 0.18 eV). Harder searches on other potentials found a form over 0.05 eV lower, in the bulk or at the interface, in none of 20 random cases, and on the faces in 4 of 20. None of those tests had a compound wire or SiO2. This sort missed its lab check, of the sign of a guest's effect on adhesion. With the guest in the lowest form that counted on either face, r²SCAN (in some cases r²SCAN+rVV10) had the right sign in 12 of 13 cases where it lowers a measured adhesion, and in 6 of 11 where it raises one (3 of 11 before we found values on oxides' faces unsound, and stopped counting them). With the guest kept on the wire's face those were 9 of 13 and 9 of 11. Most of the measurements are loose, and a bare face can be far more reactive than a real one."}, {"for": ["Mn", "Co"], "about": "r²SCAN relaxations, from a learned potential's search, with the other methods as single points on those structures, scaled to their own lattices. They're at 0 K, with one guest in a small periodic cell. In our tests on 6 cases at interfaces, twice the area moved the lowest segregation energy by 0.04 eV on average (8% of the mean size, and at most 0.11 eV), and the change in the work of separation by 0.07 eV on average (8% of the mean size, and at most 0.18 eV). Harder searches on other potentials found a form over 0.05 eV lower, in the bulk or at the interface, in none of 20 random cases, and on the faces in 4 of 20. None of those tests had a compound wire or SiO2. This sort missed its lab check, of the sign of a guest's effect on adhesion. With the guest in the lowest form that counted on either face, r²SCAN (in some cases r²SCAN+rVV10) had the right sign in 12 of 13 cases where it lowers a measured adhesion, and in 6 of 11 where it raises one (3 of 11 before we found values on oxides' faces unsound, and stopped counting them). With the guest kept on the wire's face those were 9 of 13 and 9 of 11. Most of the measurements are loose, and a bare face can be far more reactive than a real one."}], "members": [{"member": "H", "note": "The clean Cu parts more easily within itself, so this isn't where the joint would break, and its own atoms may also gain by staying on the other face.", "r²SCAN": -0.25, "PBEsol": -0.23}, {"member": "B", "note": "The clean Cu parts more easily within itself, so this isn't where the joint would break, and its own atoms may also gain by staying on the other face.", "r²SCAN": 1.22, "PBEsol": 1.17, "RPBE": 0.92}, {"member": "C", "note": "The clean Cu parts more easily within itself, so this isn't where the joint would break, and its own atoms may also gain by staying on the other face.", "r²SCAN": 1.72, "PBEsol": 1.61, "RPBE": 1.72}, {"member": "N", "note": "The clean Cu parts more easily within itself, so this isn't where the joint would break, and its own atoms may also gain by staying on the other face.", "r²SCAN": 1.95, "PBEsol": 1.84, "RPBE": 1.77}, {"member": "O", "note": "The clean Cu parts more easily within itself, so this isn't where the joint would break, and its own atoms may also gain by staying on the other face.", "r²SCAN": 0.66, "PBEsol": 0.48, "RPBE": 0.69}, {"member": "F", "note": "The clean Cu parts more easily within itself, so this isn't where the joint would break, and its own atoms may also gain by staying on the other face.", "r²SCAN": -1.26, "PBEsol": -1.35, "RPBE": -1.21}, {"member": "Mg", "note": "The clean Cu parts more easily within itself, so this isn't where the joint would break, and its own atoms may also gain by staying on the other face.", "r²SCAN": -0.46, "RPBE": -0.16}, {"member": "Al", "note": "The clean Cu parts more easily within itself, so this isn't where the joint would break, and its own atoms may also gain by staying on the other face.", "r²SCAN": -0.05, "PBEsol": -0.1}, {"member": "Si", "note": "The clean Cu parts more easily within itself, so this isn't where the joint would break, and its own atoms may also gain by staying on the other face.", "PBEsol": 0.04, "RPBE": 0.23}, {"member": "P", "note": "The clean Cu parts more easily within itself, so this isn't where the joint would break, and its own atoms may also gain by staying on the other face.", "PBEsol": 0.0, "RPBE": 0.1}, {"member": "S", "note": "The clean Cu parts more easily within itself, so this isn't where the joint would break, and its own atoms may also gain by staying on the other face.", "r²SCAN": -1.35, "PBEsol": -1.15, "RPBE": -1.13}, {"member": "Cl", "note": "The clean Cu parts more easily within itself, so this isn't where the joint would break, and its own atoms may also gain by staying on the other face.", "r²SCAN": -3.48, "PBEsol": -3.21, "RPBE": -3.12}, {"member": "Ar", "note": "The clean Cu parts more easily within itself, so this isn't where the joint would break, and its own atoms may also gain by staying on the other face.", "r²SCAN": -5.69, "PBEsol": -5.48, "RPBE": -5.24}, {"member": "Ti", "note": "The clean Cu parts more easily within itself, so this isn't where the joint would break, and its own atoms may also gain by staying on the other face.", "r²SCAN": 0.22, "PBEsol": 0.14, "RPBE": 0.26}, {"member": "Mn", "r²SCAN": -0.02}, {"member": "Co", "note": "The clean Cu parts more easily within itself, so this isn't where the joint would break, and its own atoms may also gain by staying on the other face.", "r²SCAN": 0.29, "PBEsol": 0.39}, {"member": "Ni", "note": "The clean Cu parts more easily within itself, so this isn't where the joint would break, and its own atoms may also gain by staying on the other face.", "r²SCAN": 0.28, "PBEsol": 0.25, "RPBE": 0.25}, {"member": "Zn", "note": "The clean Cu parts more easily within itself, so this isn't where the joint would break, and its own atoms may also gain by staying on the other face.", "r²SCAN": -0.19, "PBEsol": -0.19, "RPBE": -0.12}, {"member": "Ga", "note": "The clean Cu parts more easily within itself, so this isn't where the joint would break, and its own atoms may also gain by staying on the other face.", "r²SCAN": -0.3, "RPBE": -0.22}, {"member": "Ge", "note": "The clean Cu parts more easily within itself, so this isn't where the joint would break, and its own atoms may also gain by staying on the other face.", "PBEsol": -0.47}, {"member": "Y", "note": "The clean Cu parts more easily within itself, so this isn't where the joint would break, and its own atoms may also gain by staying on the other face.", "r²SCAN": -1.4, "PBEsol": -1.3}, {"member": "Zr", "note": "The clean Cu parts more easily within itself, so this isn't where the joint would break, and its own atoms may also gain by staying on the other face.", "r²SCAN": -0.02}, {"member": "Ru", "note": "The clean Cu parts more easily within itself, so this isn't where the joint would break, and its own atoms may also gain by staying on the other face.", "r²SCAN": 0.9, "PBEsol": 0.8, "RPBE": 0.86}, {"member": "Pd", "note": "The clean Cu parts more easily within itself, so this isn't where the joint would break, and its own atoms may also gain by staying on the other face.", "r²SCAN": -0.12, "RPBE": -0.02}, {"member": "Ag", "note": "The clean Cu parts more easily within itself, so this isn't where the joint would break, and its own atoms may also gain by staying on the other face.", "r²SCAN": -0.45, "PBEsol": -0.39, "RPBE": -0.3}, {"member": "In", "note": "The clean Cu parts more easily within itself, so this isn't where the joint would break, and its own atoms may also gain by staying on the other face.", "r²SCAN": -1.0, "PBEsol": -0.94}, {"member": "Sn", "note": "The clean Cu parts more easily within itself, so this isn't where the joint would break, and its own atoms may also gain by staying on the other face.", "r²SCAN": -1.25, "PBEsol": -1.16, "RPBE": -0.85}, {"member": "Sb", "note": "The clean Cu parts more easily within itself, so this isn't where the joint would break, and its own atoms may also gain by staying on the other face.", "r²SCAN": -1.67, "PBEsol": -1.5, "RPBE": -1.16}, {"member": "Hf", "note": "The clean Cu parts more easily within itself, so this isn't where the joint would break, and its own atoms may also gain by staying on the other face.", "RPBE": 0.16}, {"member": "Ta", "note": "The clean Cu parts more easily within itself, so this isn't where the joint would break, and its own atoms may also gain by staying on the other face.", "r²SCAN": 0.46, "PBEsol": 0.35}, {"member": "W", "note": "The clean Cu parts more easily within itself, so this isn't where the joint would break, and its own atoms may also gain by staying on the other face.", "r²SCAN": 0.95, "PBEsol": 0.8, "RPBE": 0.97}, {"member": "Pt", "note": "The clean Cu parts more easily within itself, so this isn't where the joint would break, and its own atoms may also gain by staying on the other face.", "r²SCAN": 0.16, "PBEsol": 0.22, "RPBE": 0.25}, {"member": "Au", "note": "The clean Cu parts more easily within itself, so this isn't where the joint would break, and its own atoms may also gain by staying on the other face.", "r²SCAN": -0.48, "PBEsol": -0.41, "RPBE": -0.3}]}, {"quantity": "change in the ideal work of separation, in eV for each guest, when the interface is parted into two free faces, with the guest on the face of the other material", "methods_and_checks": [{"for": ["H", "B", "C", "N", "O", "F", "Mg", "Al", "Si", "P", "S", "Cl", "Ar", "Ti", "Ni", "Zn", "Ga", "Ge", "Y", "Zr", "Ru", "Pd", "Ag", "In", "Sn", "Sb", "Hf", "Ta", "W", "Pt", "Au"], "about": "r²SCAN relaxations, from a learned potential's search, with the other methods as single points on those structures, scaled to their own lattices. They're at 0 K, with one guest in a small periodic cell. In our tests on 6 cases at interfaces, twice the area moved the lowest segregation energy by 0.04 eV on average (8% of the mean size, and at most 0.11 eV), and the change in the work of separation by 0.07 eV on average (8% of the mean size, and at most 0.18 eV). Harder searches on other potentials found a form over 0.05 eV lower, in the bulk or at the interface, in none of 20 random cases, and on the faces in 4 of 20. None of those tests had a compound wire or SiO2. This sort missed its lab check, of the sign of a guest's effect on adhesion. With the guest in the lowest form that counted on either face, r²SCAN (in some cases r²SCAN+rVV10) had the right sign in 12 of 13 cases where it lowers a measured adhesion, and in 6 of 11 where it raises one (3 of 11 before we found values on oxides' faces unsound, and stopped counting them). With the guest kept on the wire's face those were 9 of 13 and 9 of 11. Most of the measurements are loose, and a bare face can be far more reactive than a real one."}, {"for": ["Mn", "Co"], "about": "r²SCAN relaxations, from a learned potential's search, with the other methods as single points on those structures, scaled to their own lattices. They're at 0 K, with one guest in a small periodic cell. In our tests on 6 cases at interfaces, twice the area moved the lowest segregation energy by 0.04 eV on average (8% of the mean size, and at most 0.11 eV), and the change in the work of separation by 0.07 eV on average (8% of the mean size, and at most 0.18 eV). Harder searches on other potentials found a form over 0.05 eV lower, in the bulk or at the interface, in none of 20 random cases, and on the faces in 4 of 20. None of those tests had a compound wire or SiO2. This sort missed its lab check, of the sign of a guest's effect on adhesion. With the guest in the lowest form that counted on either face, r²SCAN (in some cases r²SCAN+rVV10) had the right sign in 12 of 13 cases where it lowers a measured adhesion, and in 6 of 11 where it raises one (3 of 11 before we found values on oxides' faces unsound, and stopped counting them). With the guest kept on the wire's face those were 9 of 13 and 9 of 11. Most of the measurements are loose, and a bare face can be far more reactive than a real one."}], "members": [{"member": "H", "note": "The clean Cu parts more easily within itself, so this isn't where the joint would break, and its own atoms may also gain by staying on the other face.", "r²SCAN": -1.13, "PBEsol": -1.09, "RPBE": -0.98}, {"member": "B", "note": "The clean Cu parts more easily within itself, so this isn't where the joint would break, and its own atoms may also gain by staying on the other face.", "r²SCAN": 0.15, "PBEsol": 0.26}, {"member": "C", "note": "The clean Cu parts more easily within itself, so this isn't where the joint would break, and its own atoms may also gain by staying on the other face.", "r²SCAN": -0.8}, {"member": "N", "note": "The clean Cu parts more easily within itself, so this isn't where the joint would break, and its own atoms may also gain by staying on the other face.", "r²SCAN": -1.82, "PBEsol": -1.82, "RPBE": -1.76}, {"member": "O", "note": "The clean Cu parts more easily within itself, so this isn't where the joint would break, and its own atoms may also gain by staying on the other face.", "r²SCAN": -2.75, "PBEsol": -2.91, "RPBE": -2.46}, {"member": "F", "note": "The clean Cu parts more easily within itself, so this isn't where the joint would break, and its own atoms may also gain by staying on the other face.", "r²SCAN": -2.81, "PBEsol": -2.97, "RPBE": -2.55}, {"member": "Mg", "note": "The clean Cu parts more easily within itself, so this isn't where the joint would break, and its own atoms may also gain by staying on the other face.", "r²SCAN": -0.33, "PBEsol": -0.37}, {"member": "Al", "note": "The clean Cu parts more easily within itself, so this isn't where the joint would break, and its own atoms may also gain by staying on the other face."}, {"member": "Si", "note": "The clean Cu parts more easily within itself, so this isn't where the joint would break, and its own atoms may also gain by staying on the other face.", "PBEsol": 0.17, "RPBE": 0.0}, {"member": "P", "note": "The clean Cu parts more easily within itself, so this isn't where the joint would break, and its own atoms may also gain by staying on the other face.", "r²SCAN": -1.46, "PBEsol": -1.28}, {"member": "S", "note": "The clean Cu parts more easily within itself, so this isn't where the joint would break, and its own atoms may also gain by staying on the other face.", "r²SCAN": -3.55, "PBEsol": -3.41, "RPBE": -3.32}, {"member": "Cl", "note": "The clean Cu parts more easily within itself, so this isn't where the joint would break, and its own atoms may also gain by staying on the other face.", "r²SCAN": -4.81, "PBEsol": -4.69, "RPBE": -4.35}, {"member": "Ar", "note": "The clean Cu parts more easily within itself, so this isn't where the joint would break, and its own atoms may also gain by staying on the other face.", "r²SCAN": -5.69, "PBEsol": -5.49, "RPBE": -5.25}, {"member": "Ti", "note": "The clean Cu parts more easily within itself, so this isn't where the joint would break, and its own atoms may also gain by staying on the other face.", "r²SCAN": 0.22, "PBEsol": 0.57}, {"member": "Mn"}, {"member": "Co", "note": "The clean Cu parts more easily within itself, so this isn't where the joint would break, and its own atoms may also gain by staying on the other face.", "PBEsol": 0.14}, {"member": "Ni", "note": "The clean Cu parts more easily within itself, so this isn't where the joint would break, and its own atoms may also gain by staying on the other face.", "r²SCAN": 0.14}, {"member": "Zn", "note": "The clean Cu parts more easily within itself, so this isn't where the joint would break, and its own atoms may also gain by staying on the other face.", "r²SCAN": 0.04, "PBEsol": 0.02}, {"member": "Ga", "note": "The clean Cu parts more easily within itself, so this isn't where the joint would break, and its own atoms may also gain by staying on the other face.", "r²SCAN": -0.02}, {"member": "Ge", "note": "The clean Cu parts more easily within itself, so this isn't where the joint would break, and its own atoms may also gain by staying on the other face.", "r²SCAN": -0.65, "PBEsol": -0.63}, {"member": "Y", "note": "The clean Cu parts more easily within itself, so this isn't where the joint would break, and its own atoms may also gain by staying on the other face.", "r²SCAN": -1.4, "PBEsol": -1.09}, {"member": "Zr", "note": "The clean Cu parts more easily within itself, so this isn't where the joint would break, and its own atoms may also gain by staying on the other face.", "r²SCAN": -0.19, "PBEsol": 0.25}, {"member": "Ru", "note": "The clean Cu parts more easily within itself, so this isn't where the joint would break, and its own atoms may also gain by staying on the other face.", "r²SCAN": -0.14}, {"member": "Pd", "note": "The clean Cu parts more easily within itself, so this isn't where the joint would break, and its own atoms may also gain by staying on the other face.", "r²SCAN": -0.39}, {"member": "Ag", "note": "The clean Cu parts more easily within itself, so this isn't where the joint would break, and its own atoms may also gain by staying on the other face."}, {"member": "In", "note": "The clean Cu parts more easily within itself, so this isn't where the joint would break, and its own atoms may also gain by staying on the other face.", "r²SCAN": -0.81}, {"member": "Sn", "note": "The clean Cu parts more easily within itself, so this isn't where the joint would break, and its own atoms may also gain by staying on the other face.", "r²SCAN": -1.35, "PBEsol": -1.24}, {"member": "Sb", "note": "The clean Cu parts more easily within itself, so this isn't where the joint would break, and its own atoms may also gain by staying on the other face.", "r²SCAN": -2.57, "PBEsol": -2.33}, {"member": "Hf", "note": "The clean Cu parts more easily within itself, so this isn't where the joint would break, and its own atoms may also gain by staying on the other face.", "r²SCAN": 0.43, "PBEsol": 0.73}, {"member": "Ta", "note": "The clean Cu parts more easily within itself, so this isn't where the joint would break, and its own atoms may also gain by staying on the other face.", "r²SCAN": 0.97, "PBEsol": 1.08}, {"member": "W", "note": "The clean Cu parts more easily within itself, so this isn't where the joint would break, and its own atoms may also gain by staying on the other face.", "r²SCAN": 0.66, "PBEsol": 0.82}, {"member": "Pt", "note": "The clean Cu parts more easily within itself, so this isn't where the joint would break, and its own atoms may also gain by staying on the other face.", "PBEsol": -0.23}, {"member": "Au", "note": "The clean Cu parts more easily within itself, so this isn't where the joint would break, and its own atoms may also gain by staying on the other face."}]}]}